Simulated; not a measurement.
{"formula": "ZnSiN2", "space_group": "Pna2_1", "property": "relaxed structure and ground state", "method": {"name": "r²SCAN", "program": "VASP 6.6.1", "in_general": "The crystal is relaxed with density functional theory in VASP, a plane-wave PAW code, using r²SCAN, a meta-GGA functional, with spin. DFT starts from a learned potential's guess (PET-MAD or PET-OMat) where that lies near the starting structure, and from the starting structure too where the guess goes far. A few collinear magnetic orders are tried wherever a moment survives, and the relaxation keeps the starting symmetry unless such an order lowers it. All this is at 0 K, for perfectly ordered crystals, without zero-point energy, spin–orbit coupling, a Hubbard U or long-range dispersion forces. VASP gives the energies, forces and stresses, and our own optimiser moves the atoms and the cell, with the stress corrected for the finite cutoff."}, "values": {"volume_Å3_per_atom": 10.28, "density_g_per_cm3": 4.91, "formation_energy_eV_per_atom": -0.962, "cohesive_energy_eV_per_atom": 4.88, "band_gap_eV": 3.89, "least_direct_gap_eV": 4.18, "magnetic_order": "none"}, "structure": {"cell": {"a": 5.234, "b": 6.255, "c": 5.024}, "sites": [["Zn", "4a", 0.0837, 0.1247, 0], ["Si", "4a", 0.0727, 0.6251, 0.0009], ["N", "4a", 0.0553, 0.5986, 0.3465], ["N", "4a", 0.1077, 0.152, 0.4057]], "relaxed_in": "r²SCAN", "starting_structure": "a calculated one from the Materials Project", "before_relaxation": {"space_group": "Pna2_1", "cell": {"a": 5.239, "b": 6.252, "c": 5.025}, "sites": [["Zn", "4a", 0.0835, 0.1244, 0], ["Si", "4a", 0.0727, 0.6251, 0.0006], ["N", "4a", 0.0557, 0.5985, 0.3462], ["N", "4a", 0.108, 0.1522, 0.4054]]}}, "notes_on_the_results": {"notes": ["Relaxed ZnSiN₂: space group Pna2_1, 16 atoms in the primitive cell, 10.28 Å³ per atom, 4.91 g/cm³", "Neighbours: Zn has 4 N (1 at 2.03, 2 at 2.05 and 1 at 2.06 Å) [ZnN₄ tetrahedron, angles 105 to 117°]. Si has 4 N (1 at 1.73 and 3 at 1.75 Å) [SiN₄ tetrahedron]. N1 has 2 Si at 1.73 and 1.75 Å (123° apart) and 2 Zn at 2.03 and 2.05 Å. N2 has 2 Si at 1.75 Å (121° apart) and 2 Zn at 2.05 and 2.06 Å. The shortest Zn–Si distance is 3.00 Å, Si–Si 3.05 Å and Zn–Zn 3.05 Å.", "Formation energy: −0.962 eV per atom, from hcp Zn (space group P6_3/mmc), Si (space group Fd-3m) and N₂ molecules.", "Magnetism: no moments survive from a start with parallel spins.", "Band gap (r²SCAN): 3.89 eV, indirect, from the zone-boundary point k = (0, 0.5, 0.5) to Γ. The least direct gap is 4.18 eV, at Γ. Here k is in the reciprocal axes of the conventional cell."]}, "run_times": {"this_calculation": ["VASP, r²SCAN single point, 2 runs (16 atoms): 2.1 min (36 k-points, spin-polarised, light settings) and 2.9 min (120 k-points) on 4 vCPUs.", "The learned potential PET-OMat, finite-difference Hessian to precondition DFT's relaxation (16 atoms): 5 s on 4 vCPUs (AMD EPYC).", "VASP, r²SCAN relaxation (16 atoms, 36 k-points, 2 steps): 4.8 min on 4 vCPUs (AMD EPYC).", "VASP, r²SCAN single point with band energies (16 atoms, 72 k-points, bands at 146 k-points): 11 min on 4 vCPUs (AMD EPYC).", "Together these used 85 vCPU-minutes."]}}